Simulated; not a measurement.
{"formula": "AgIn3P2Te2", "space_group": "P-4m2", "property": "point defect", "of": {"defect": "Ag vacancy"}, "method": {"name": "HSE06 supercell at one k-point, with the atoms held where r²SCAN+rVV10 left them after a search in PBEsol, and corrected for its size", "program": "VASP 6.6.1, with our DFT code for the band gap and the permittivities, and pydefect 0.10.1 for the correction", "known_error": "This sort of defect wasn't checked systematically, but donors' levels deeper than 0.1 eV were 0.3 eV from measured ones on average, and anion vacancies' 0.5 eV."}, "notes": ["The remaining notes are on the crystal's structure and ground state.", "The ground state's two gaps alone don't show whether spin–orbit coupling has inverted the bands.", "r²SCAN+rVV10 puts Cu's and Ag's filled d levels too high, so such a compound's gap is typically 0.6 to 1.1 eV too narrow, and can close.", "With spin–orbit coupling a gap in r²SCAN+rVV10 is usually too narrow, unless the bands are inverted, so it needn't be nearer the real one than the gap without."], "caution": "Some of these results are doubtful; see the notes after them.", "values": {"stable_charges": null, "transition_levels": null}, "structure": {"cell": {"a": 4.301, "c": 12.629}, "sites": [["Ag", "1a", 0, 0, 0], ["In", "1d", 0, 0, 0.5], ["In", "2f", 0.5, 0.5, 0.2755], ["P", "2g", 0, 0.5, 0.3877], ["Te", "2g", 0, 0.5, 0.8642]], "relaxed_in": "r²SCAN+rVV10", "starting_structure": "a calculated one, made by putting other elements into a structure from the Materials Project or the Crystallography Open Database and relaxing it with the learned potential PET-OMat"}, "ground_state": {"method": "r²SCAN+rVV10", "program": "our DFT code", "energy_above_hull_meV_per_atom": 25, "magnetic_order": "none"}, "notes_on_the_results": {"notes": ["Charges from +1 to −1 were calculated, in a supercell of 48 atoms whose images lie 9.6 Å apart. There, at one mean-value k-point, away from Γ, VASP relaxed six defect structures with PBEsol, and then, with r²SCAN+rVV10, the best at each charge that the defect held. A relaxation stops, often at its first step in the second functional, once it is predicted to gain under 4 meV more in the first or 8 meV in the second, and that gain is counted. One that runs out of steps may have up to 50 meV left. The size correction (after Kumagai and Oba) uses a static permittivity of 11.1 to 11.6 by axis, from our DFT code's perturbation theory with r²SCAN. That functional gives this crystal a direct gap of only 0.35 eV, so the permittivity is a rough one, from a coarse k-mesh that avoids the points of high symmetry.", "VASP then ran HSE06 on two of the defect's structures and on the perfect cell, with the atoms held. Those are the states that were stable in r²SCAN or might become so, and the hybrid hasn't tested any other charge. The valence-band top is the perfect cell's highest level, moved by r²SCAN's step from its k-point to the true top, and the gap of 0.7 eV is HSE06's by our DFT code. These values leave out spin–orbit coupling, which narrows the ground state's gap by 0.12 eV.", "Its levels in HSE06 aren't settled, since not every run finished soundly.", "Counting from the valence-band top, the study from r²SCAN+rVV10's energies, in the same gap, has (0/−1) shallow, about 0.049 eV from the valence-band top by a hydrogen-like model.", "These further numbers aren't settled. HSE06 has only a state at a charge of −1, and so no level."]}, "run_times": {"this_property": ["Our DFT code, r²SCAN single point, 2 runs (8 atoms): 6 s (36 k-points) and 9 s (144 k-points) on 4 vCPUs (AMD EPYC 9R45).", "Our DFT code, r²SCAN single point with band energies, 4 runs (8 atoms): from 10 s (100 k-points, bands at 3 k-points) to 29 s (100 k-points, bands at 78 k-points) on 4 vCPUs (Intel Xeon), summing to 65 s.", "Our DFT code, HSE06 single point with band energies (8 atoms, 147 k-points, bands at 4 k-points): 2.3 min on 16 vCPUs (AMD EPYC).", "Our DFT code, HSE06 single point (8 atoms, 147 k-points): 84 s on 16 vCPUs (Intel Xeon).", "Our DFT code, r²SCAN DFPT permittivity and Born charges with their ground state (8 atoms, 36 k-points): 3.2 min on 4 vCPUs (Intel Xeon 6975P-C).", "Our DFT code, r²SCAN DFPT Γ-point phonons with their ground state (8 atoms, 36 k-points): 26 min on 4 vCPUs (Intel Xeon Platinum 8375C).", "pydefect, finite-size charge corrections, 6 runs: 1 to 3 s each on 4 vCPUs, summing to 12 s.", "Its runs, timed or not, include those on the perfect crystal, and the semilocal search for the defect's structures."]}}